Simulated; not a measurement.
{"formula": "ZrPtAgIn", "space_group": "F-43m", "property": "relaxed structure and formation energy", "method": {"name": "r²SCAN", "program": "dft", "known_error": "On alloys and other crystals with few anions or none in our tests, it missed measured formation enthalpies by 0.05 eV per atom and volumes by 1.5% on average. Its competing phases and elements may have used any of our builds. Put on one zero, their energies agreed within 0.13 meV per atom in nine of ten, but about one magnetic run in fifty ended in another state."}, "notes": ["A learned potential took the relaxation's first steps, and DFT finished it. No distortion of lower symmetry was looked for, except any that an order of spins or orbitals brings, so the crystal may be unstable against one.", "The values with spin–orbit coupling rest on a further run, with no atom moved. All the others leave it out.", "The hull is built from a list of measured and predicted phases of these elements, in the same method. Most of those were relaxed by a learned potential and then loosely by DFT, which in a few left the potential's cell as it was.", "In our tests the cohesive energies of 22 transition metals missed by 0.4 eV per atom on average, and a compound carries its elements' errors in proportion.", "The states at the Fermi level are averaged over about 0.1 eV.", "The formation energy is relative to ω-Zr (lower in r²SCAN than its usual form), fcc Pt, fcc Ag and tetragonal In.", "Our list of phases has no other structure of this formula, so none was compared."], "structure": {"cell": {"a": 6.664}, "sites": [["Zr", "4a", 0, 0, 0], ["Pt", "4c", 0.25, 0.25, 0.25], ["Ag", "4d", 0.75, 0.75, 0.75], ["In", "4b", 0.5, 0.5, 0.5]], "relaxed_in": "r²SCAN", "before_relaxation": {"source": "a calculated one from the Alexandria database", "space_group": "F-43m", "cell": {"a": 6.714}, "sites": [["Zr", "4a", 0, 0, 0], ["Pt", "4c", 0.25, 0.25, 0.25], ["Ag", "4d", 0.75, 0.75, 0.75], ["In", "4b", 0.5, 0.5, 0.5]]}}, "values": {"formation_energy_eV_per_atom": -0.609, "energy_above_hull_meV_per_atom": 90, "cohesive_energy_eV_per_atom": 4.77, "band_gap_eV": 0.0, "states_at_fermi_level_per_eV_per_atom": 0.33, "unenhanced_sommerfeld_coefficient_mJ_per_K2_per_mol_of_atoms": 0.77, "density_g_per_cm3": 11.42, "volume_Å3_per_atom": 18.5, "magnetic_order": "none", "formation_energy_with_spin_orbit_eV_per_atom": -0.6, "band_gap_with_spin_orbit_eV": 0.0, "states_at_fermi_level_with_spin_orbit_per_eV_per_atom": 0.33, "dimensions_of_bonding": 3, "is_polar": false, "nearest_neighbours_Å": {"Pt–In": 2.89, "Zr–Ag": 2.89, "Zr–Pt": 2.89}, "neighbours": {"Zr": "4 Pt at 2.89 Å, 4 Ag at 2.89 Å and 6 In at 3.33 Å", "Pt": "4 In at 2.89 Å, 4 Zr at 2.89 Å and 6 Ag at 3.33 Å", "Ag": "4 Zr at 2.89 Å, 4 In at 2.89 Å and 6 Pt at 3.33 Å", "In": "4 Pt at 2.89 Å, 4 Ag at 2.89 Å and 6 Zr at 3.33 Å"}, "lowest_mixture_of_other_formulas": [{"formula": "ZrPtIn", "space_group": "P-62c", "share_of_atoms": 0.75, "formation_energy_eV_per_atom": -0.932, "structure_is_by_analogy": true}, {"formula": "Ag", "share_of_atoms": 0.25}], "energy_above_that_mixture_meV_per_atom": 90}, "notes_on_the_results": {"notes": ["No lower state came from starting with parallel spins."]}, "run_times": {"relaxation_and_ground_state": ["The learned potential PET-MAD, first guess at the structure, which DFT may not use (4 atoms): 13 s on 4 vCPUs (AMD EPYC).", "r²SCAN single point, 4 runs (4 atoms): from 4 s (432 k-points, light settings) to 9 s (432 k-points, spin-polarised, light settings) on 4 vCPUs (AMD EPYC), summing to 27 s.", "r²SCAN relaxation, 2 runs (4 atoms): 9 s (8×8×8 k-mesh, 4 steps) and 20 s (14×14×14 k-mesh, 3 steps) on 4 vCPUs (AMD EPYC).", "r²SCAN single point with band energies (4 atoms, 9×9×9 k-mesh, bands at 108 k-points): 8 s on 4 vCPUs (AMD EPYC).", "r²SCAN single point with density of states (4 atoms, 12×12×12 k-mesh): 9 s on 4 vCPUs (AMD EPYC).", "r²SCAN+SOC single point with density of states (4 atoms, 12×12×12 k-mesh): 13 s on 16 vCPUs (AMD EPYC).", "Together these used 9.2 vCPU-minutes."]}}